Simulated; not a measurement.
{"formula": "Ba2NiPt6Si", "space_group": "R-3m", "property": "optical response and colour of a metal", "method": {"name": "r²SCAN", "program": "dft", "known_error": "In our tests on 21 metals, its reflectance near 633 nm missed the measured one by 4 percentage points in the median, but by 19 to 28 in copper, TiN and AuAl₂, and in an earlier test by 38 in VN."}, "notes": ["The spectrum is that of independent particles, without local fields or spin–orbit coupling. The free electrons' damping isn't calculated, but taken as 0.1 eV. The transitions between bands are smeared by 0.1 eV, and their lifetimes, which would smooth peaks and dips, are left out.", "A reflectance is a flat surface's at normal incidence, and the colour is that of its mirror reflection in daylight. They and ε are means over polarisations. The film is free-standing and has that mean ε, and the sunlight is AM1.5G. The sphere is far smaller than the wavelength, and a value for a range is a mean over photon energy. The dip is the lowest clear local minimum from 390 to 750 nm, and its place is only rough.", "The lowest plasmon is taken as the first energy at which ε₁ rises through zero with an ε₂ under 2, or under 5 if that zero is sharp. The strongest peak of energy loss can lie far higher. Over 8 eV ε₁ often grazes zero, so the plasmon can be many eV wide, and another zero could have counted. Its energy hasn't been tested against measurement."], "values": {"unscreened_plasma_energy_of_free_electrons_eV": 2.61, "least_unscreened_plasma_energy_over_polarisations_eV": 1.13, "polarisation_of_plasmon_and_onset": "across c", "lowest_plasmon_eV": 21.43, "interband_onset_eV": null, "reflectance_percent": {"450 nm": 54, "550 nm": 54, "633 nm": 56, "650 nm": 57}, "permittivity_at_633_nm": {"ε1": -1.0, "ε2": 19}, "dip_in_reflectance": {"wavelength_nm": 580, "reflectance_percent": 52}, "interband_ε2": {"0.5 eV": 40, "0.75 eV": 24, "1 eV": 23, "1.25 eV": 27, "1.5 eV": 30, "2 eV": 18, "3 eV": 13, "5 eV": 5.4}, "plasmonic_quality_−ε1/ε2_at_633_nm": 0.05, "colour_CIELAB": {"L*": 79, "a*": -1, "b*": 1, "C*": 1}, "sunlight_absorbed_by_an_opaque_piece_percent": 45, "daylight_through_a_10_nm_film_percent": 24, "width_of_hyperbolic_range_eV": 0.0, "absorption_of_a_small_sphere_in_water_um2_per_um3": {"400 to 700 nm": 14, "700 to 1350 nm": 3.8}, "mean_interband_ε2_from_800_to_2500_nm": 27}, "structure": {"cell": {"a": 6.824, "c": 15.294}, "sites": [["Ba", "6c", 0, 0, 0.1958], ["Ni", "3a", 0, 0, 0], ["Pt", "18h", 0.1323, 0.8677, 0.6224], ["Si", "3b", 0, 0, 0.5]], "relaxed_in": "r²SCAN", "starting_structure": "a calculated one from the Alexandria database"}, "ground_state": {"method": "r²SCAN", "program": "dft", "energy_above_hull_meV_per_atom": 66, "magnetic_order": "none"}, "notes_on_the_results": {"notes": ["The free electrons' plasma energy is 2.61 eV (3.1 across c and 1.1 along c). The plasmon is given for light polarised across c, where the crystal conducts best. That polarisation's ε₁ first rises through zero at 0.84 eV, but with an ε₂ of 33 that is too damped to count as a plasmon. The lowest zero that is sharp, or has little loss, is the plasmon at 21.43 eV.", "Up to 8 eV, the mean ε₂ of the transitions between bands has a local peak of 30 at 1.5 eV. For light polarised across c, the ε₂ of the transitions between bands is already over 1 at 0.3 eV, the lowest energy that is looked at, so no onset is given. A clear window, in which it stays under 1 just above the plasmon, is looked for only where the plasmon lies under 5 eV.", "At 633 nm, by axis, ε is −7.6 + 21i across c and 12 + 14i along c. Depending on the polarisation, it reflects 62% across c and 43% along c, a contrast of 19 points.", "The absorption of a small sphere of it in water has no strong, clear peak between 0.5 and 5 eV, but rises to 80 μm² per μm³ by 5 eV. The sphere's plasmon needs ε₁ near −3.5 and a small ε₂.", "From 1.58 eV to 3.88 eV, ε₁ is negative for one polarisation and positive for another, and that is the widest of several such stretches. But to count as hyperbolic it has to be larger in size than ε₂ in both, and no such range is 0.05 eV wide. Within that stretch it comes nearest at 2.48 eV, where ε is −6.6 + 15i across c and 9.7 + 18i along c."]}, "run_times": {"this_property": ["r²SCAN single point with independent-particle optics (10 atoms, 7×7×7 k-mesh, 180 bands, k·p interpolation between the k-points): 3.0 min on 4 vCPUs (Intel Xeon)."]}}